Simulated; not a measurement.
{"formula": "Cs3Rb2NpO6", "space_group": "C2/m", "property": "band gap", "method": {"name": "HSE06, without phonons or spin–orbit coupling, but for the values that name the coupling", "program": "our DFT code", "known_error": "In our three tests on gaps that end in an empty f level, HSE06 without spin–orbit coupling lay 0 to 1.1 eV above the measured optical gap."}, "notes": ["The change that spin–orbit coupling makes to the gap is from HSE06 made self-consistent with it.", "Coordinates of k are in the reciprocal axes of the conventional cell."], "values": {"band_gap_eV": 3.25, "gap_type": "indirect, but nearly direct", "valence_top_at": "zone-boundary point k = (0.5, 0.5, −0.5)", "conduction_bottom_at": "zone-boundary point k = (0, 1, 0.5)", "least_direct_gap_eV": 3.26, "least_direct_gap_at": "zone-boundary point k = (0.5, 0.5, −0.5)", "band_gap_with_spin_orbit_eV": 2.88, "least_direct_gap_with_spin_orbit_eV": 2.9}, "structure": {"cell": {"a": 6.87, "b": 11.848, "c": 6.893, "beta": 108.77}, "sites": [["Cs", "2a", 0, 0, 0], ["Cs", "4g", 0, 0.3294, 0], ["Rb", "4h", 0, 0.1662, 0.5], ["Np", "2d", 0, 0.5, 0.5], ["O", "4i", 0.3215, 0, 0.6875], ["O", "8j", 0.1808, 0.3794, 0.6788]], "relaxed_in": "r²SCAN", "starting_structure": "a calculated one from the Alexandria database"}, "ground_state": {"method": "r²SCAN", "program": "our DFT code", "energy_above_hull_meV_per_atom": 0, "band_gap_eV": 1.54, "band_gap_with_spin_orbit_eV": 1.23, "magnetic_order": "none"}, "repeats": [{"of": "relaxation and ground state", "report": ["VASP relaxed Cs₃Rb₂NpO₆ again in r²SCAN, from our DFT code's structure but with its own starting spins, with VASP's own PAW files and energies of the elements. Our DFT code's values are in brackets.", "It has space group C2/m, with a = 6.870 Å (6.870 Å), b = 11.849 Å (11.848 Å), c = 6.891 Å (6.893 Å), β = 108.72° (108.77°), and no atom shifted by more than 0.003 Å within the cell.", "Formation energy: −2.186 eV per atom (−2.164).", "Volume: 22.13 Å³ per atom (22.13).", "Gap in HSE06: 3.28 eV (3.25).", "Gap in r²SCAN: 1.57 eV (1.54).", "In r²SCAN the two codes' formation energies differed by 0.02 to 0.12 eV per atom in over a third of the compounds of Ce and U to Cm that were tested. The cause may lie in their PAW files, or in f electrons that settle in different orbitals, which neither code searches for.", "For the gap, VASP ran HSE06 on a coarse k-mesh. Its gap is corrected by the change in our DFT code's from that mesh to the ground state's, which is under 0.01 eV."], "run_times": {"this_calculation": ["The learned potential PET-OMat, finite-difference Hessian to precondition DFT's relaxation (12 atoms): 14 s on 4 vCPUs (AMD EPYC).", "Our DFT code, HSE06 single point with band energies (12 atoms, 12 k-points, bands at 2 k-points): 33 s on 16 vCPUs (AMD EPYC)."]}}], "run_times": {"this_property": ["Our DFT code, HSE06 single point with band energies, 2 runs (12 atoms): 50 s (18 k-points, bands at 2 k-points) and 2.3 min (36 k-points, bands at 3 k-points) on 16 vCPUs (Intel Xeon).", "Our DFT code, HSE06+SOC single point with band energies (12 atoms, 18 k-points, bands at 2 k-points): 5.8 min on 16 vCPUs (Intel Xeon).", "Together these used 2.4 vCPU-hours."]}}